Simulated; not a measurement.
{"series": "Guests making the same hops into vacancies of amorphous W₃₉Si₂₃N₃₈, in which only the guest changes", "guest": "Mo", "host": "amorphous W₃₉Si₂₃N₃₈", "what": "One Mo atom on a site of W, hopping into a vacancy of that site's element beside it. A real glass needn't diffuse by vacancies, which can close up, above all when it's warm.", "method": "Plane-wave PAW DFT in our DFT code, in neutral cells at the host's own lattice, with a Gaussian smearing of 0.1 eV and no vibrational terms. r²SCAN relaxed the atoms to about 0.025 eV/Å, and ran climbing-image elastic bands to 0.06, at the one k-point (¼, ¼, ¼) and without the program's default test that a top has only one unstable direction. Its energies are single points with a search for lower electronic states, on a shifted 2×2×2 mesh, with a smooth cutoff centred on 510 eV, and are extrapolated to no smearing. PBEsol and RPBE have the same structures, scaled to the host's volume in that functional, with no relaxation or search of their own, so a very low barrier can come out negative. They start from r²SCAN's state, or for a foreign guest from V to Ni afresh, with a moment on it.", "search": "The learned potential PET-MAD-S 1.6 tried 24 random vacancies, each with up to three of its nearest like atoms. 21 stayed open at both ends of a hop with a barrier, and each took its easiest such hop. r²SCAN ran 12 of them for the host's own atom, and these are among those that it confirmed. So they aren't a fair sample of all its sites, and probably favour that atom over a guest. A guest starts from that atom's band. The potential also relaxed three bowed paths for it, and r²SCAN ran the lowest that went another way, if that was about as low. Other neighbours' hops, and the vacancy's way back round the guest, weren't tried.", "definitions": "The substitution energy is that of exchanging a host atom for the guest, with both elements as reservoirs. It and the binding count from any lower state to which the host relaxed once its atom was put back (host_settled_by_eV). A vacancy's formation energy is against its own element too. The binding is positive where the guest makes the vacancy cheaper to form. The barrier is the path's top over its start. The activation over the host's own atom is the guest's barrier, less that atom's on the same hop and less the binding. An element's reference is its crystal, relaxed in each functional: body-centred cubic Mo; body-centred cubic W. A rate is (kT/h) exp(−barrier/kT), with that prefactor assumed, for a guest that is already at the start. It ignores the hop back, and so is no rate of diffusion. Neighbours lie within 0.45 Å of the sum of the two covalent radii. Charges and volumes are Bader's, and are null where the program warned of unstable basins at or beside the guest, and for Be, whose charges proved erratic. Moments are Hirshfeld's, and in a host that is otherwise no magnet a small one on the cell alone may be an artefact. atoms_near lists those within 3.6 Å of the guest, by their x, y and z from it in Å. band is at the one k-point, and gives each image's distance of the guest from its start in Å, and its energy in eV. Of the other bands, an unfinished one was usually stopped as too high, so its top is no saddle, and one to no well ends under 0.05 eV below its top. band's_warnings are the program's own codes. estimated_change_at_a_relaxed_volume_eV comes from the pressures and the bulk modulus, and isn't included in any value.", "lab_check": "This sort of host hasn't been checked. In metallic glasses, changes between guests in the main method's mean activation over the host's own atom missed those in measured activation energies of diffusion by 105% of their size.", "known_errors": "Sites differ, and one guest's barriers in one host scatter by a median 60% of their mean. A missed path leaves a barrier too high. Twice as many bowed paths from another seed moved 48 barriers by a mean of 0.000 eV (0.0% of their mean size). Going from the one k-point to the mesh moved 1309 barriers of voids and vacancies by a mean of 0.05 eV (5% of their mean size), and a 3×3×3 mesh then moved 16 voids' barriers by a mean of 0.02 eV (1% of their mean size). VASP's r²SCAN, on the same structures, differed from 23 barriers by a mean of 0.005 eV (0.5% of their mean size). The test of a top's order left 13 voids' barriers unchanged, 12 of them in metallic glasses. Three more, in trial cells of nitrides, gave no comparison, as the repeat found a lower start. No larger cell was tried.", "the_host": {"cells": "3 periodic cells with no surface, chosen from four or five for a low energy and no strong Bragg peak, though so small a cell can be partly ordered or demixed. Learned potentials quenched them from the melt (NEP89, under 1 GPa, at about 7 and 30 K/ps), with springs to keep hot anions from pairing. The learned PET-MAD-S 1.6 annealed each briefly and kept whichever of 330 or more local disturbances, swaps of unlike atoms among them, lowered it, and r²SCAN relaxed it to about zero stress. Such a glass can still settle further, and a deposited film can be more porous, less pure or crystalline.", "atoms_in_a_cell": {"N": 43, "Si": 26, "W": 43}, "in_r²SCAN_without_spin": {"density_g_cm3": 10.99, "one_cell's_rough_bulk_modulus_GPa": 190, "states_at_the_Fermi_level_per_eV_and_atom": 0.27, "mean_Bader_charges_e": {"N": -1.89, "Si": 1.61, "W": 0.91}}}, "over_the_hops": {"on_W_sites": {"substitution_energy_eV": {"count": 4, "mean": {"r²SCAN": -0.38, "PBEsol": -0.33, "RPBE": -0.36}, "r²SCAN's_range": [-0.46, -0.29], "r²SCAN's_standard_error": 0.04, "methods'_agreement_beyond_0.05_eV": {"on_each_member's_sign": {"agree": 4, "disagree": 0}, "on_each_pair's_order": {"agree": 3, "disagree": 0, "too_close_to_tell": 3}}}, "binding_to_the_vacancy_eV": {"count": 4, "mean": {"r²SCAN": -0.05, "PBEsol": -0.05, "RPBE": -0.04}, "r²SCAN's_range": [-0.15, 0.08], "r²SCAN's_standard_error": 0.05, "methods'_agreement_beyond_0.05_eV": {"on_each_member's_sign": {"agree": 4, "disagree": 0}, "on_each_pair's_order": {"agree": 5, "disagree": 0, "too_close_to_tell": 1}}}, "barrier_eV": {"count": 4, "mean": {"r²SCAN": 1.3, "PBEsol": 1.29, "RPBE": 1.14}, "r²SCAN's_range": [0.94, 1.95], "r²SCAN's_standard_error": 0.23, "methods'_agreement_beyond_0.05_eV": {"on_each_member's_sign": {"agree": 4, "disagree": 0}, "on_each_pair's_order": {"agree": 5, "disagree": 0, "too_close_to_tell": 1}}}, "activation_over_the_host's_own_atom_eV": {"count": 4, "mean": {"r²SCAN": -0.11, "PBEsol": -0.09, "RPBE": -0.11}, "r²SCAN's_range": [-0.17, -0.06], "r²SCAN's_standard_error": 0.03, "methods'_agreement_beyond_0.05_eV": {"on_each_member's_sign": {"agree": 4, "disagree": 0}, "on_each_pair's_order": {"agree": 2, "disagree": 0, "too_close_to_tell": 4}}}}}, "hops": [{"hop": 1, "cell": 1, "between_sites_of": "W", "barrier_eV": {"r²SCAN": 1.06, "PBEsol": 1.18, "RPBE": 0.93}, "end_over_start_eV": {"r²SCAN": -0.92, "PBEsol": -0.75, "RPBE": -0.94}, "substitution_energy_eV": {"r²SCAN": -0.46, "PBEsol": -0.37, "RPBE": -0.42}, "binding_to_the_vacancy_eV": {"r²SCAN": -0.15, "PBEsol": -0.18, "RPBE": -0.11}, "activation_over_the_host's_own_atom_eV": {"r²SCAN": -0.13, "PBEsol": -0.06, "RPBE": -0.12}, "barrier_of_the_host's_own_atom_eV": {"r²SCAN": 1.34, "PBEsol": 1.42, "RPBE": 1.16}, "vacancy's_formation_energy_with_no_guest_eV": {"PBEsol": 0.91, "RPBE": 0.62}, "log10_of_the_hop's_rate_per_s": {"100 °C": {"r²SCAN": -1.5, "PBEsol": -3.1, "RPBE": 0.3, "spread": 3.4}, "400 °C": {"r²SCAN": 5.2, "PBEsol": 4.3, "RPBE": 6.2, "spread": 1.9}}, "in_r²SCAN": {"with_no_vacancy": {"distance_from_the_site_Å": 0.0, "neighbours": {"N": {"count": 3, "shortest_Å": 2.05, "mean_Å": 2.22}, "Si": {"count": 2, "shortest_Å": 2.72, "mean_Å": 2.78}, "W": {"count": 7, "shortest_Å": 2.63, "mean_Å": 3.04}}, "charge_e": 0.92, "volume_Å³": 14.5, "moment_μB": 0.4, "cell's_moment_μB": 0.7, "moment's_size_in_each_method_μB": {"r²SCAN": 0.4, "PBEsol": 0.0, "RPBE": 0.0}}, "at_the_start": {"neighbours": {"N": {"count": 2, "shortest_Å": 2.05, "mean_Å": 2.06}, "Si": {"count": 2, "shortest_Å": 2.53, "mean_Å": 2.63}, "W": {"count": 6, "shortest_Å": 2.58, "mean_Å": 2.99}}, "charge_e": 0.9, "volume_Å³": 15.2, "moment_μB": 0.0, "atoms_near": "N 0.19 -1.87 -0.82; N -1.69 1.02 0.62; Si 2.20 1.20 0.30; W 1.71 -0.68 1.81; Si -0.67 1.05 -2.43; W -0.29 -2.63 1.01; W -2.50 -0.79 1.12; W 0.97 2.60 -1.46; W -0.67 -0.91 3.01; N -0.98 -0.54 -3.04; N -3.03 -0.95 -0.98; W -1.94 2.72 -0.25; N 0.79 0.68 3.21"}, "at_the_top": {"neighbours": {"N": {"count": 1, "shortest_Å": 2.04, "mean_Å": 2.04}, "Si": {"count": 3, "shortest_Å": 2.51, "mean_Å": 2.69}, "W": {"count": 7, "shortest_Å": 2.68, "mean_Å": 3.08}}, "charge_e": 0.67, "volume_Å³": 16.8, "moment_μB": 0.0, "atoms_near": "N -2.01 0.27 0.22; Si 2.49 0.30 -0.05; Si -0.75 0.03 -2.48; W 0.94 1.69 -1.85; W 1.82 -1.49 1.48; N 0.51 -0.26 2.74; W -2.02 2.03 -0.60; Si 0.22 2.96 0.13; W -2.49 -1.62 0.67; W -0.74 -1.80 2.59; W -0.20 -3.36 0.54; W -2.66 0.85 2.03; N 0.61 -3.17 -1.31; N -2.16 1.10 -2.51"}, "moving_most_across_the_top": "the guest", "at_the_end": {"neighbours": {"N": {"count": 2, "shortest_Å": 2.07, "mean_Å": 2.08}, "Si": {"count": 2, "shortest_Å": 2.48, "mean_Å": 2.56}, "W": {"count": 10, "shortest_Å": 2.87, "mean_Å": 3.06}}, "volume_Å³": 14.6, "moment_μB": 0.0}, "jump_Å": 2.07, "neighbours_left_behind": 3, "other_atoms_that_moved_over_1_Å": [], "band": [[0.0, 0.0], [0.1, -0.01], [0.3, 0.61], [1.0, 1.05], [1.6, 0.14], [2.0, -0.6], [2.1, -0.92]], "band's_warnings": ["neb_end_point"], "moved_with_spin": false, "rise_in_the_cell's_pressure_from_start_to_top_GPa": 1.02, "estimated_change_at_a_relaxed_volume_eV": {"barrier": 0.02}}}, {"hop": 2, "cell": 1, "between_sites_of": "W", "barrier_eV": {"r²SCAN": 1.27, "PBEsol": 1.15, "RPBE": 1.07}, "end_over_start_eV": {"r²SCAN": -0.98, "PBEsol": -0.84, "RPBE": -1.04}, "substitution_energy_eV": {"r²SCAN": -0.4, "PBEsol": -0.34, "RPBE": -0.37}, "binding_to_the_vacancy_eV": {"r²SCAN": -0.08, "PBEsol": -0.07, "RPBE": -0.06}, "activation_over_the_host's_own_atom_eV": {"r²SCAN": -0.06, "PBEsol": -0.08, "RPBE": -0.08}, "barrier_of_the_host's_own_atom_eV": {"r²SCAN": 1.41, "PBEsol": 1.29, "RPBE": 1.21}, "log10_of_the_hop's_rate_per_s": {"100 °C": {"r²SCAN": -4.2, "PBEsol": -2.7, "RPBE": -1.6, "spread": 2.6}, "400 °C": {"r²SCAN": 3.7, "PBEsol": 4.5, "RPBE": 5.1, "spread": 1.4}}, "in_r²SCAN": {"with_no_vacancy": {"distance_from_the_site_Å": 0.0, "neighbours": {"N": {"count": 3, "shortest_Å": 1.94, "mean_Å": 2.17}, "Si": {"count": 1, "shortest_Å": 2.56, "mean_Å": 2.56}, "W": {"count": 5, "shortest_Å": 2.69, "mean_Å": 2.9}}, "charge_e": 1.01, "volume_Å³": 14.6, "moment_μB": 0.0}, "at_the_start": {"neighbours": {"N": {"count": 3, "shortest_Å": 1.84, "mean_Å": 2.14}, "Si": {"count": 1, "shortest_Å": 2.63, "mean_Å": 2.63}, "W": {"count": 4, "shortest_Å": 2.55, "mean_Å": 2.88}}, "charge_e": 1.14, "volume_Å³": 14.4, "moment_μB": 0.0}, "at_the_top": {"neighbours": {"N": {"count": 2, "shortest_Å": 1.86, "mean_Å": 2.01}, "Si": {"count": 3, "shortest_Å": 2.68, "mean_Å": 2.83}, "W": {"count": 4, "shortest_Å": 2.74, "mean_Å": 2.96}}, "charge_e": 0.94, "volume_Å³": 16.5, "moment_μB": 0.0, "cell's_moment_μB": 0.5}, "moving_most_across_the_top": "the guest", "at_the_end": {"neighbours": {"N": {"count": 1, "shortest_Å": 1.98, "mean_Å": 1.98}, "Si": {"count": 4, "shortest_Å": 2.4, "mean_Å": 2.53}, "W": {"count": 5, "shortest_Å": 2.56, "mean_Å": 3.04}}, "charge_e": 0.54, "volume_Å³": 16.2, "moment_μB": 0.0}, "jump_Å": 2.88, "neighbours_left_behind": 5, "other_atoms_that_moved_over_1_Å": [], "band": [[0.0, 0.0], [0.1, 0.32], [0.3, 0.56], [0.8, 1.26], [1.4, 1.05], [1.6, 1.04], [1.5, 1.03], [1.8, 0.85], [2.5, -0.5], [2.8, -1.14], [2.9, -1.0]], "band's_warnings": ["neb_end_point"], "moved_with_spin": false, "rise_in_the_cell's_pressure_from_start_to_top_GPa": 0.25, "estimated_change_at_a_relaxed_volume_eV": {"barrier": 0.0}}}, {"hop": 3, "cell": 2, "between_sites_of": "W", "barrier_eV": {"r²SCAN": 0.94, "PBEsol": 0.8, "RPBE": 0.64}, "end_over_start_eV": {"r²SCAN": 0.61, "PBEsol": 0.46, "RPBE": 0.32}, "substitution_energy_eV": {"r²SCAN": -0.4, "PBEsol": -0.35, "RPBE": -0.38}, "binding_to_the_vacancy_eV": {"r²SCAN": 0.08, "PBEsol": 0.09, "RPBE": 0.09}, "activation_over_the_host's_own_atom_eV": {"r²SCAN": -0.07, "PBEsol": -0.05, "RPBE": -0.06}, "barrier_of_the_host's_own_atom_eV": {"r²SCAN": 0.93, "PBEsol": 0.76, "RPBE": 0.6}, "vacancy's_formation_energy_with_no_guest_eV": {"r²SCAN": 1.03, "PBEsol": 1.45, "RPBE": 1.05}, "log10_of_the_hop's_rate_per_s": {"100 °C": {"r²SCAN": 0.3, "PBEsol": 2.1, "RPBE": 4.3, "spread": 4.0}, "400 °C": {"r²SCAN": 6.1, "PBEsol": 7.1, "RPBE": 8.4, "spread": 2.3}}, "in_r²SCAN": {"with_no_vacancy": {"distance_from_the_site_Å": 0.0, "neighbours": {"N": {"count": 2, "shortest_Å": 2.23, "mean_Å": 2.25}, "Si": {"count": 3, "shortest_Å": 2.46, "mean_Å": 2.6}, "W": {"count": 10, "shortest_Å": 2.57, "mean_Å": 3.1}}, "charge_e": 0.62, "volume_Å³": 14.2, "moment_μB": 0.0}, "at_the_start": {"neighbours": {"N": {"count": 2, "shortest_Å": 2.19, "mean_Å": 2.2}, "Si": {"count": 3, "shortest_Å": 2.45, "mean_Å": 2.52}, "W": {"count": 9, "shortest_Å": 2.74, "mean_Å": 3.15}}, "charge_e": 0.55, "volume_Å³": 15.5, "moment_μB": 0.0}, "at_the_top": {"neighbours": {"N": {"count": 2, "shortest_Å": 2.11, "mean_Å": 2.25}, "Si": {"count": 2, "shortest_Å": 2.52, "mean_Å": 2.68}, "W": {"count": 8, "shortest_Å": 2.63, "mean_Å": 3.05}}, "charge_e": 0.67, "volume_Å³": 15.7, "moment_μB": 0.0, "atoms_near": "N 1.31 1.03 1.29; N -1.28 -0.80 1.87; Si -2.14 0.56 -1.21; W 1.93 -0.95 1.53; W -0.44 0.95 2.46; Si 2.32 0.78 -1.43; W 1.26 -2.32 -1.07; W 0.87 2.80 0.53; W -1.90 2.53 0.44; W -1.06 -1.44 -2.67; W -3.02 -0.28 1.21; Si 1.20 -0.63 -3.12; Si -1.00 -3.28 -0.71; N 2.40 -2.60 0.55"}, "moving_most_across_the_top": "the guest", "at_the_end": {"neighbours": {"N": {"count": 1, "shortest_Å": 2.0, "mean_Å": 2.0}, "Si": {"count": 2, "shortest_Å": 2.47, "mean_Å": 2.56}, "W": {"count": 8, "shortest_Å": 2.78, "mean_Å": 3.06}}, "charge_e": 0.62, "volume_Å³": 16.1, "moment_μB": 0.0}, "jump_Å": 2.19, "neighbours_left_behind": 8, "other_atoms_that_moved_over_1_Å": [], "band": [[0.0, 0.0], [0.1, 0.26], [0.3, 0.42], [0.6, 0.33], [0.8, 0.45], [1.2], [1.6, 0.65], [1.9, 0.68], [2.2, 0.61]], "moved_with_spin": false, "rise_in_the_cell's_pressure_from_start_to_top_GPa": 0.74, "estimated_change_at_a_relaxed_volume_eV": {"barrier": 0.01}}}, {"hop": 4, "cell": 3, "between_sites_of": "W", "barrier_eV": {"r²SCAN": 1.95, "PBEsol": 2.02, "RPBE": 1.92}, "end_over_start_eV": {"r²SCAN": 0.0, "PBEsol": 0.01, "RPBE": 0.19}, "substitution_energy_eV": {"r²SCAN": -0.29, "PBEsol": -0.26, "RPBE": -0.27}, "binding_to_the_vacancy_eV": {"r²SCAN": -0.07, "PBEsol": -0.06, "RPBE": -0.06}, "activation_over_the_host's_own_atom_eV": {"r²SCAN": -0.17, "PBEsol": -0.17, "RPBE": -0.18}, "barrier_of_the_host's_own_atom_eV": {"r²SCAN": 2.19, "PBEsol": 2.25, "RPBE": 2.16}, "log10_of_the_hop's_rate_per_s": {"100 °C": {"r²SCAN": -13.5, "PBEsol": -14.4, "RPBE": -13.1, "spread": 1.3}, "400 °C": {"r²SCAN": -1.5, "PBEsol": -2.0, "RPBE": -1.2, "spread": 0.8}}, "in_r²SCAN": {"with_no_vacancy": {"distance_from_the_site_Å": 0.0, "neighbours": {"N": {"count": 2, "shortest_Å": 2.09, "mean_Å": 2.14}, "Si": {"count": 4, "shortest_Å": 2.52, "mean_Å": 2.82}, "W": {"count": 7, "shortest_Å": 2.65, "mean_Å": 2.89}}, "charge_e": 0.68, "volume_Å³": 14.1, "moment_μB": 0.0}, "at_the_start": {"neighbours": {"N": {"count": 2, "shortest_Å": 1.99, "mean_Å": 2.08}, "Si": {"count": 3, "shortest_Å": 2.43, "mean_Å": 2.67}, "W": {"count": 6, "shortest_Å": 2.71, "mean_Å": 2.94}}, "charge_e": 0.75, "volume_Å³": 14.5, "moment_μB": 0.0}, "at_the_top": {"neighbours": {"N": {"count": 3, "shortest_Å": 1.96, "mean_Å": 2.15}, "Si": {"count": 3, "shortest_Å": 2.35, "mean_Å": 2.64}, "W": {"count": 2, "shortest_Å": 2.54, "mean_Å": 2.62}}, "charge_e": 0.96, "volume_Å³": 15.0, "moment_μB": 0.0}, "moving_most_across_the_top": "the guest", "at_the_end": {"neighbours": {"N": {"count": 4, "shortest_Å": 1.98, "mean_Å": 2.14}, "Si": {"count": 2, "shortest_Å": 2.52, "mean_Å": 2.72}, "W": {"count": 5, "shortest_Å": 2.72, "mean_Å": 2.96}}, "charge_e": 1.32, "volume_Å³": 13.3, "moment_μB": 0.0}, "jump_Å": 2.6, "neighbours_left_behind": 7, "other_atoms_that_moved_over_1_Å": [], "band": [[0.0, 0.0], [0.1, 0.28], [0.6, 0.56], [0.2, 0.32], [0.1, 0.1], [0.3, 0.36], [0.8, 0.53], [0.7, 1.01], [1.1, 1.86], [2.0, 1.03], [2.6, 0.01]], "moved_with_spin": false, "rise_in_the_cell's_pressure_from_start_to_top_GPa": 0.45, "estimated_change_at_a_relaxed_volume_eV": {"barrier": 0.0}}}], "run_times": ["r²SCAN relaxations and elastic bands in our DFT code, for a hop into a vacancy, 4 runs (111 atoms): 34 to 45 s each on one H200.", "searches for lower electronic states, and single points in r²SCAN, PBEsol and RPBE, in our DFT code, 10 runs (111 to 112 atoms): 32 to 115 s each on one H200.", "a search for paths on the learned potential PET-MAD-S 1.6, 4 runs (111 atoms): 422 to 907 s each on 4 vCPUs (AMD EPYC, Intel Xeon).", "r²SCAN relaxations and elastic bands in our DFT code, for a hop into a vacancy, 4 runs (111 atoms): 472 to 666 s each on 16 vCPUs (AMD EPYC).", "r²SCAN relaxations in our DFT code, of a guest on the host's site, 4 runs (112 atoms): 108 to 222 s each on 8 vCPUs (AMD EPYC, Intel Xeon).", "searches for lower electronic states, and single points in r²SCAN, PBEsol and RPBE, in our DFT code, 4 runs (112 atoms): 720 to 975 s each on 16 vCPUs (AMD EPYC).", "r²SCAN relaxation of an element's crystal in our DFT code, 2 runs (1 atoms): 9 s each on 8 vCPUs (AMD EPYC).", "PBEsol relaxation of an element's crystal in our DFT code, 2 runs (1 atoms): 7 s each on 8 vCPUs (AMD EPYC).", "RPBE relaxation of an element's crystal in our DFT code, 2 runs (1 atoms): 6 to 8 s each on 8 vCPUs (AMD EPYC).", "searches for lower electronic states, and single points in r²SCAN, PBEsol and RPBE, in our DFT code (112 atoms): 30 s on one H100."]}